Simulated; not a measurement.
{"formula": "Sr4Zr3TiO12", "space_group": "P-1", "property": "point defect", "of": {"defect": "Tb on Sr's site", "site": ["Sr", "2i", 0.4975, 0.9778, 0.7421]}, "method": {"name": "HSE06 supercell at one k-point, with the atoms held where r²SCAN left them after a search in PBEsol, and corrected for its size, with the 4f electrons of Tb held in the core, as many as Tb³⁺ has", "program": "VASP 6.6.1, with our DFT code for the band gap and the permittivities, and pydefect 0.10.1 for the correction", "known_error": "This sort of defect wasn't checked systematically, but donors' levels deeper than 0.1 eV were 0.3 eV from measured ones on average, and anion vacancies' 0.5 eV; any level at which the 4f shell of Tb gains or loses an electron is missing, and so is any charge that needs one."}, "notes": ["Only the nearest neighbours are listed, so longer bonds may be left out.", "In such a compound of Ti, HSE06's gap may be too wide as well as too narrow, and the levels' depths err with it.", "The remaining notes are on the crystal's structure and ground state.", "In a wide-gap oxide of Ti, V, Nb, Ta, Mo or W, the gap in r²SCAN is typically 0 to 15% below the measured edge of absorption, by our tests."], "caution": "Some of these results are doubtful; see the notes after them.", "values": {"host_band_gap_eV": 4.24, "stable_charges": null, "transition_levels": [{"charges": "+1/0", "above_valence_band_eV": null, "below_conduction_band_eV": null}]}, "structure": {"cell": {"a": 5.736, "b": 5.742, "c": 8.138, "alpha": 89.94, "beta": 89.97, "gamma": 89.94}, "sites": [["Sr", "2i", 0.0022, 0.4805, 0.7416], ["Sr", "2i", 0.4975, 0.9778, 0.7421], ["Zr", "1a", 0, 0, 0], ["Zr", "1b", 0, 0, 0.5], ["Zr", "1e", 0.5, 0.5, 0], ["Ti", "1h", 0.5, 0.5, 0.5], ["O", "2i", 0.0636, 0.9849, 0.2511], ["O", "2i", 0.2023, 0.7017, 0.9663], ["O", "2i", 0.2417, 0.7264, 0.5309], ["O", "2i", 0.2735, 0.241, 0.5287], ["O", "2i", 0.2985, 0.2022, 0.9694], ["O", "2i", 0.4424, 0.4916, 0.2592]], "relaxed_in": "r²SCAN", "starting_structure": "a calculated one from the Materials Project"}, "ground_state": {"method": "r²SCAN", "program": "our DFT code", "energy_above_hull_meV_per_atom": 14, "magnetic_order": "none"}, "notes_on_the_results": {"notes": ["Charges from +1 to −1 were calculated, in a supercell of 80 atoms whose images lie 11.5 Å apart. There, at one mean-value k-point, away from Γ, VASP relaxed eleven defect structures with PBEsol, and then, with r²SCAN, the best at each charge that the defect held. A relaxation stops, often at its first step in the second functional, once it is predicted to gain under 4 meV more in the first or 8 meV in the second, and that gain is counted. One that runs out of steps may have up to 50 meV left. The size correction (after Kumagai and Oba) uses a static permittivity of 65 to over 200 by axis. Of two sites it is on the one that is lowest at a charge of +1, by 0.06 eV in PBEsol. Its other charges were started only there, and on another site its levels may differ.", "VASP then ran HSE06 on two of the defect's structures and on the perfect cell, with the atoms held. Those are the states that were stable in r²SCAN or might become so, and the hybrid hasn't tested any other charge. The valence-band top is the perfect cell's highest level, moved by r²SCAN's step from its k-point to the true top, and the gap of 4.2 eV is HSE06's by our DFT code.", "The study in r²SCAN has these doubts. An electron traps itself beside it by 0.35 eV, and in the perfect crystal by 0.28 eV, so the defect hardly binds it, and the energy and levels at a charge of 0 aren't counted. The hybrid ran only on its structures, so a level beside a charge of 0 isn't settled here either.", "As the Fermi level rises through the gap, the defect's charge seems to go from +1 to 0. (+1/0) isn't settled: at a charge of 0, the study in r²SCAN, with self-interaction taken out, traps its electron, and the hybrid binds it less than that study does, and by under 0.6 eV if at all, on a structure from that study. It isn't known whether the defect can turn negative.", "Counting from the valence-band top, the study from r²SCAN's energies, in the same gap, has (+1/0) at 3.89 eV. That study's energy at a charge of 0 isn't plain r²SCAN's, whose self-interaction tends to spread a carrier. The trapped electron's energy is taken from its orbital, as calculated in the same structure without that carrier. Not all of that study's levels are settled.", "At a charge of +1, it has 8 O at 2.35 to 2.79 Å, where Sr had 9 O at 2.53 to 3.07 Å (of which 1 O is now 3.44 Å away), and lies 0.3 Å off the site.", "With self-interaction taken out, the study in r²SCAN traps an electron 0.35 eV from the conduction-band bottom, at a charge of 0. Methods can differ by half an eV or more on such a carrier, even on one structure.", "The 4f electrons of Tb are held in the core, so any band edge, level or trapping that they would bring is left out. At a charge of −1 the extra electrons spread widely from each of the search's usual starting structures that settled in PBEsol, whose conduction band lies too low. So four distorted starting structures were relaxed again at a k-point where that band lies 0.17 eV higher. None gave a settled structure with those electrons localised in the gap. A DX centre isn't ruled out.", "These further numbers aren't settled. A state at a charge of 0 isn't counted, since a carrier is bound less than in r²SCAN with its self-interaction taken out. If it is counted, then by HSE06's own states, at +1 and 0, (+1/0) lies 0.26 eV below the conduction-band bottom.", "No starting structure put a second electron into the first one's distortion, so a state with two may lie lower than any here, which would deepen its level or add one."]}, "run_times": {"this_property": ["Our DFT code, r²SCAN single point (20 atoms, 36 k-points): 22 s on 4 vCPUs (Intel Xeon Platinum 8488C).", "Our DFT code, HSE06 single point (20 atoms, 24 k-points): 62 s on 16 vCPUs (AMD EPYC).", "Our DFT code, r²SCAN single point with band energies (20 atoms, 64 k-points, bands at 4 k-points): 23 s on 4 vCPUs (Intel Xeon Platinum 8488C).", "Our DFT code, r²SCAN DFPT Γ-point phonons, permittivity and Born charges with their ground state (20 atoms, 36 k-points, further k-points of its own for the field's response): 3.0 min on 4 vCPUs (Intel Xeon 6975P-C).", "Our DFT code, r²SCAN DFPT Γ-point phonons with their ground state (20 atoms, 150 k-points): 2.1 min on 16 vCPUs (AMD EPYC).", "pydefect, finite-size charge corrections, 16 runs: 2 to 3 s each on 4 vCPUs (AMD EPYC), summing to 39 s.", "Its runs, timed or not, include those on the perfect crystal, and the semilocal search for the defect's structures."]}}